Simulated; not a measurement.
{"formula": "C5H5N2NaO4", "space_group": "P-1", "property": "Seebeck coefficient against doping and temperature", "of": {"carriers": "holes"}, "method": {"name": "Boltzmann equation at a constant relaxation time, on HSE06's bands with spin–orbit coupling, as our own script fitted them to its levels and r²SCAN's", "program": "The DFT code and BoltzTraP2 26.3.1", "known_error": "In our only tests with gaps over 1 eV in r²SCAN, on three oxides and TiCoSb, whose gaps reach 2.2 eV, it fell short of all 14 measured coefficients, typically by a third. Our checks add no k-points between the lines that a note describes, so a value can occasionally be off by several times what they show, above all where many bands cross near an edge, as in a supercell."}, "notes": ["Each mass is that of one parabolic band with as many holes and the same conductivity or Seebeck coefficient.", "While one sign of carrier conducts, the coefficient depends on how the relaxation time changes with energy, and not on its length. The second set of values has scattering in proportion to the density of states, which in doped crystals missed measurements by more, nearly always falling short, and sometimes had the wrong sign.", "The highest power factor is sought among the dopings of 10¹⁷ to 10²¹ per cm³ that give the coefficient the carriers' own sign, and leave the Fermi level within 0.5 eV of the gap.", "Doping only moves the Fermi level in the static crystal's bands, which is crude at 10²¹ per cm³. Phonon drag and polarons are left out, and whether the crystal can be so doped or so heated isn't calculated.", "The remaining notes are on the crystal's structure and ground state.", "The gap in r²SCAN+rVV10 is typically 20 to 30% too narrow, by our tests."], "caution": "Some of these results are doubtful; see the notes after them.", "values": {"net_doping_per_cm3": [1e+18, 1e+19, 1e+20, 1e+21], "seebeck_coefficient_microvolt_per_K": {"300 K": [644, 446, 249, 62], "600 K": [706, 508, 310, 120], "900 K": [743, 545, 347, 153]}, "seebeck_coefficient_with_scattering_by_density_of_states_microvolt_per_K": {"300 K": [626, 428, 235, 68], "600 K": [695, 497, 300, 106], "900 K": [730, 532, 334, 139]}, "seebeck_coefficient_by_axis_microvolt_per_K": {"best conducting": {"300 K": [662, 463, 266, 76], "600 K": [722, 524, 326, 132], "900 K": [756, 557, 359, 162]}, "second": {"300 K": [623, 425, 225, 24], "600 K": [672, 474, 275, 85], "900 K": [711, 512, 314, 124]}, "third": {"300 K": [586, 387, 190, 9], "600 K": [647, 449, 251, 67], "900 K": [686, 488, 290, 99]}}, "conductivity_over_relaxation_time_1e18_per_ohm_m_s": {"300 K": [0.0066, 0.066, 0.64, 5.0], "600 K": [0.0054, 0.054, 0.53, 4.6], "900 K": [0.0047, 0.047, 0.47, 4.2]}, "conductivity_over_relaxation_time_by_axis_1e18_per_ohm_m_s": {"best conducting": {"300 K": [0.012, 0.12, 1.2, 11], "600 K": [0.011, 0.11, 1.1, 11], "900 K": [0.01, 0.1, 1.0, 9.9]}, "second": {"300 K": [0.0069, 0.069, 0.66, 3.5], "600 K": [0.0045, 0.045, 0.44, 2.9], "900 K": [0.0034, 0.034, 0.33, 2.5]}, "third": {"300 K": [0.001, 0.0098, 0.087, 0.31], "600 K": [0.00051, 0.0051, 0.047, 0.26], "900 K": [0.00034, 0.0034, 0.032, 0.22]}}, "fermi_level_below_the_valence_band_top_eV": {"300 K": [-0.14, -0.08, -0.01, 0.09], "600 K": [-0.32, -0.2, -0.08, 0.08], "900 K": [-0.52, -0.34, -0.16, 0.05]}, "conductivity_mass_in_electron_masses": {"300 K": [4.3, 4.3, 4.4, 5.7], "600 K": [5.2, 5.2, 5.3, 6.2], "900 K": [6.0, 6.0, 6.1, 6.7]}, "seebeck_mass_in_electron_masses": {"300 K": [3.2, 3.2, 3.1, 2.1], "600 K": [2.6, 2.6, 2.6, 2.3], "900 K": [2.3, 2.3, 2.3, 2.1]}, "highest_power_factor_over_relaxation_time_1e10_W_per_m_K2_s": {"300 K": 4.5, "600 K": 7.5, "900 K": 10}, "doping_at_that_power_factor_per_cm3": {"300 K": 2e+20, "600 K": 5e+20, "900 K": 7e+20}, "seebeck_coefficient_at_that_power_factor_microvolt_per_K": {"300 K": 180, "600 K": 177, "900 K": 178}, "gap_of_these_bands_eV": 2.58}, "structure": {"cell": {"a": 3.508, "b": 10.077, "c": 10.629, "alpha": 108.53, "beta": 99.58, "gamma": 94.17}, "sites": [["Na", "2i", 0.2467, 0.1107, 0.4249], ["C", "2i", 0.3902, 0.2204, 0.163], ["C", "2i", 0.4081, 0.1719, 0.8702], ["C", "2i", 0.4338, 0.7071, 0.0247], ["C", "2i", 0.4417, 0.6819, 0.8878], ["C", "2i", 0.4395, 0.1669, 0.7379], ["O", "2i", 0.0896, 0.4627, 0.8227], ["O", "2i", 0.1829, 0.719, 0.513], ["O", "2i", 0.2752, 0.5356, 0.6678], ["O", "2i", 0.306, 0.0643, 0.6321], ["N", "2i", 0.2532, 0.1399, 0.2055], ["N", "2i", 0.2606, 0.5548, 0.7899], ["H", "2i", 0.0461, 0.6417, 0.4327], ["H", "2i", 0.2403, 0.6709, 0.5789], ["H", "2i", 0.2589, 0.0812, 0.8843], ["H", "2i", 0.2863, 0.6208, 0.0464], ["H", "2i", 0.4054, 0.738, 0.2703]], "relaxed_in": "r²SCAN+rVV10", "starting_structure": "a measured one from the Crystallography Open Database"}, "ground_state": {"method": "r²SCAN+rVV10", "program": "dft", "energy_above_hull_meV_per_atom": 417, "magnetic_order": "none"}, "notes_on_the_results": {"notes": ["The bands are r²SCAN's, corrected by a fit to HSE06's own levels at 40 k-points. Near the edges the fit misses a point that is left out of it by about 1 meV, on average.", "The bands have a gap of 2.58 eV, against a gap of 1.95 eV in r²SCAN with spin–orbit coupling.", "Within 0.3 eV of their top, the valence bands have maxima at Γ (one valley) and at the zone-boundary point k = (0, 0.5, 0) (one valley, 0.17 eV lower). Here k is in the reciprocal axes of the conventional cell. Valleys with a barrier of under 15 meV between them count as one. Where two bands cross, the interpolation can make the crossing look like a valley.", "The sums count the calculated bands' states within 1.2 eV of the band edges, with BoltzTraP2's limit on the Fermi function's argument (fd._FD_XMAX) set to 60. For the second set, our script finds the mean squared velocity at each energy in bins of 0.005 meV, on up to eight randomly shifted k-meshes.", "BoltzTraP2 interpolated the bands from 254 k-points that symmetry leaves distinct, and misses further points near the edges by about 1 meV. The crystal's lattice planes lie up to 9.9 Å apart, so each k-point near a band edge was put on a line of 12 across the zone, at right angles to those planes. As a check, the sums were repeated with lines of half as many, and with a Fourier series that is smoother from one line to the next, each time with other random shifts. That changes the given tables of Seebeck coefficients and conductivities by 2% or less, with a coefficient's size taken as at least 86 μV/K and at most 500.", "The values without an axis are for grains of all orientations side by side. In so low a symmetry the axes are the conductivity's principal ones, which are found anew at each doping and temperature. It can conduct under 5% as well along the third as it does at best, so the coefficient there is of little use."]}, "run_times": {"this_property": ["r²SCAN single point, 2 runs (34 atoms): 6 s (36 k-points) and 14 s (126 k-points) on 16 vCPUs (AMD EPYC).", "r²SCAN single point with band energies, 3 runs (34 atoms, 36 k-points): from 7 s (bands at 15 k-points) to 13 s (bands at 85 k-points) on 16 vCPUs (AMD EPYC), summing to 29 s.", "r²SCAN+SOC single point with band energies, 3 runs (34 atoms, 36 k-points): from 17 s (bands at 10 k-points) to 70 s (bands at 64 k-points) on 16 vCPUs (AMD EPYC), summing to 1.9 min.", "Gaussian-process model of a hybrid's correction to the bands, 3 runs: 1 s each on 4 vCPUs (Intel Xeon), summing to 3 s.", "HSE06+SOC single point with band energies, 3 runs (34 atoms, 16 k-points, light settings): from 59 s to 64 s (both of those: bands at 9 k-points) on 32 vCPUs (AMD EPYC), summing to 3.1 min.", "r²SCAN+SOC single point with band energies, 2 runs (34 atoms, 36 k-points, bands at 98 k-points): 2.6 to 3.3 min each on 16 vCPUs (Intel Xeon).", "BoltzTraP2, band interpolation and Boltzmann transport, 3 runs (34 atoms, 4 bands): from 7 s to 7 s (both of those: 254 irreducible k-points) on 4 vCPUs (AMD EPYC), summing to 21 s.", "BoltzTraP2, band interpolation and search for valleys (34 atoms, 4 bands, 64 irreducible k-points): 2 s on 4 vCPUs (AMD EPYC).", "Together these used 4.0 vCPU-hours."]}}